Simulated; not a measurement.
{"fragment": "CH2NCCH", "formula": "C3H3N", "face": "CoAl(110)", "about": "Part of a network of reactions for the thermal atomic layer deposition of CoAl on itself. The slab was cut from the crystal at rev-vdW-DF2's lattice (a = 2.839 Å), and is 6.2 Å thick, with its lowest 50% of atoms held and Al and Co outermost. It's the face that NiAl and RhAl have lowest in rev-vdW-DF2, and its surface energy is 5% above that of CoAl's own lowest, (210), at the middle of the film's range of chemical potentials. In rev-vdW-DF2's tests of this slab with Cl, CO and an adatom, a finer k-mesh than the energies' moved an energy of adsorption by up to 0.02 eV (0.8%), a wider cell (where the site was the same) by 0.006 eV (0.3%), and more held layers by 0.04 eV (1.9%), where the percentages are of those energies' mean size. The clean slab has no moment in rev-vdW-DF2, but r²SCAN+rVV10 has a magnetic state that is 41 meV an atom lower, which isn't used.", "method": "Plane-wave PAW DFT. rev-vdW-DF2 made the structures and vibrations, from starts that learned potentials proposed, and r²SCAN+rVV10, optB88-vdW and RPBE are single points on those structures. optB88-vdW is close kin to rev-vdW-DF2, so their agreement shows little, and RPBE has no dispersion, so it binds large fragments too weakly. A star marks what is adsorbed. Each fragment is alone in its cell on a clean face, where a film that grows is crowded and rough. Energies are electronic, with no zero-point energy unless they say so. The slab is Al32Co32, with its lowest 32 atoms held, in a cell of 0.91 nm² by 22.5 Å, with a dipole correction. Its k-mesh is 2×2 shifted for structures and 3×3 shifted for energies, which are extrapolated from a Gaussian smearing of 0.2 eV. Each energy had a search for lower electronic states. rev-vdW-DF2's also tested for a magnet, and the other methods have spin only where it found one. Free molecules and solids were relaxed in rev-vdW-DF2 too, in cells and meshes of their own, and each method has one cutoff for them and the slab. Atoms count as bonded within 1.22 times the sum of their covalent radii plus 0.1 Å, and hollows of different stacking aren't told apart. Wavenumbers are with the slab held still, so by the reduced mass the stretch of a bond to one of its atoms is too low, by up to about half where that atom is much the lighter.", "search": "The learned potential PET-MAD relaxed 112 starts, which were made by docking it at random sites. It then tried 64 changes to the lowest. Another learned potential relaxed 144 more starts. DFT relaxed 5 of the proposed structures.", "known_errors": ["Against 9 binding energies of H, O and small molecules on Ru, Rh and Ir, derived from measurements, the mean absolute error was 0.33 eV (29% of the mean size) in rev-vdW-DF2, 0.49 (43%) in r²SCAN+rVV10, 0.33 (29%) in optB88-vdW and 0.29 (25%) in RPBE. In rev-vdW-DF2, all of them were too strong. RPBE's error is mostly that of NH₃ and two alkanes, which it binds too weakly or not at all. In rev-vdW-DF2, 7 differences between them of over 0.2 eV (0.61 on average) were 25% off, and 100% had the right sign. So rev-vdW-DF2 missed our pass mark (0.2 eV and 25%, with differences under 50% off and 85% right in sign). Trends between faces are barely tested. No measured case had a halogen, a precursor or a large ligand, or was on Mo or a compound.", "A random 75 early fragments were searched again, about three times as hard and from another seed. In rev-vdW-DF2 that found a state over 0.1 eV lower (3% of a mean formation energy) in 6 of them, by at most 0.8 eV. The larger ones among them had had about 50 to 65 starts on PET-MAD, where later ones have 112."], "first_starts_that_became_something_else_on_PET-MAD": {"cyclo[CCHCH2N]*": 1}, "adsorption_energy_eV": {"reaction": "CH2NCCH(g) → CH2NCCH*", "rev-vdW-DF2": -3.4, "r²SCAN+rVV10": -3.9, "optB88-vdW": -3.21, "RPBE": -2.23, "range": "1.67 eV, 52% of their mean size (0.69 eV without RPBE)", "signs": "agree"}, "formation_energy_eV": {"reaction": "3 CH4(g) + NH3(g) → CH2NCCH* + 6 H2(g)", "rev-vdW-DF2": 3.84, "r²SCAN+rVV10": 4.13, "optB88-vdW": 3.91, "RPBE": 5.24, "range": "1.40 eV, 33% of their mean size (0.29 eV without RPBE)", "signs": "agree"}, "desorption": {"about": "Whole, by detailed balance with an ideal gas, assuming that every collision sticks with no barrier, on 15 sites a nm². It may react sooner. The adsorbate's atoms vibrate harmonically on a rigid slab, with imaginary modes and those under 50 cm⁻¹ raised to that, which understates the entropy of what is loosely bound.", "°C": [200, 300, 400], "rev-vdW-DF2_zero_point_change_on_adsorbing_eV": 0.03, "free_energy_of_adsorption_at_10_Pa_eV": {"rev-vdW-DF2": [-1.96, -1.66, -1.36], "r²SCAN+rVV10": [-2.45, -2.15, -1.85], "optB88-vdW": [-1.77, -1.46, -1.17], "RPBE": [-0.78, -0.48, -0.18]}, "log10_rate_constant_per_s": {"rev-vdW-DF2": [-16.8, -10.6, -6.2], "r²SCAN+rVV10": [-22.1, -14.9, -9.9], "optB88-vdW": [-14.8, -8.9, -4.8], "RPBE": [-4.3, -0.2, 2.6], "range": [17.8, 14.7, 12.5], "range_without_RPBE": [7.3, 6.0, 5.1]}}, "in_rev-vdW-DF2": {"bonded": "C to 1 Al and 2 Co; C to 1 Al and 1 Co (×2); N to 1 Al", "bonds_to_the_slab_Å": {"C1–Co(s)": [1.98, 2.1], "C1–Al(s)": [2.21], "C3–Co(s)": [1.88], "C3–Al(s)": [2.17], "N4–Al(s)": [2.2], "C5–Co(s)": [2.13], "C5–Al(s)": [2.38]}, "own_bonds_Å": {"C1–H2": 1.1, "C1–C3": 1.41, "C3–N4": 1.31, "N4–C5": 1.44, "C5–H6": 1.11, "C5–H7": 1.1}, "bader_charge_e": -1.6, "bader_charges_e": {"C1": -0.61, "H2": 0.06, "C3": 0.14, "N4": -1.17, "C5": -0.08, "H6": 0.0, "H7": 0.06}, "work_function_eV": {"clean": 5.0, "with_it": 4.76}, "d_band_centre_of_the_bonded_atoms_when_clean_eV": -0.72, "largest_move_of_a_slab_atom_Å": 0.21, "wavenumbers_cm-1": "147 203 234 293 360 400 468 477 540 599 726 868 973 1036 1123 1149 1373 1524 2819 2949 2980", "poses_and_their_eV_above_it_on_the_structures_mesh": [["C to 1 Al and 2 Co; C to 1 Al and 1 Co (×2); N to 1 Al", 0.0], ["C to 1 Al and 2 Co (×2)", 0.27], ["C to 1 Al and 2 Co (×3); N to 1 Al; H to 1 Co", 0.28], ["C to 2 Al and 1 Co (×2); N to 1 Co; C to 1 Al and 2 Co; H to 1 Co", 0.47]], "structure_Å": "C1 0.00 0.00 1.36; H2 -0.56 0.34 2.25; C3 1.41 -0.06 1.43; N4 2.34 -0.78 2.00; C5 3.73 -0.49 1.73; H6 3.99 0.50 2.15; H7 4.38 -1.22 2.22; Al(s) -1.33 1.09 -0.02; Co(s) 1.14 0.97 -0.11; Co(s) -0.41 -1.22 -0.14; Al(s) 2.11 -1.45 -0.08; Al(s) 3.64 1.06 -0.07; Co(s) 4.51 -1.22 -0.11"}, "run_times": ["a search for a fragment's poses with the learned potential PET-MAD (71 atoms): 282 s on 16 vCPUs (AMD EPYC).", "relaxations with a learned potential, and not DFT (71 atoms): 21 s on one shared H100.", "rev-vdW-DF2 relaxation of a slab, 6 runs (64 to 71 atoms): 17 to 117 s each on 16 vCPUs (AMD EPYC, Intel Xeon).", "rev-vdW-DF2 single point on a slab, with a search for lower electronic states, 3 runs (64 to 71 atoms): 11 to 294 s each on 16 vCPUs (AMD EPYC).", "r²SCAN+rVV10 single point on a slab, with a search for lower electronic states, 2 runs (64 to 71 atoms): 62 to 155 s each on 16 vCPUs (AMD EPYC, Intel Xeon).", "optB88-vdW single point on a slab, with a search for lower electronic states, 2 runs (64 to 71 atoms): 23 to 106 s each on 16 vCPUs (AMD EPYC, Intel Xeon).", "RPBE single point on a slab, with a search for lower electronic states, 2 runs (64 to 71 atoms): 15 to 28 s each on 16 vCPUs (AMD EPYC).", "rev-vdW-DF2 force constants of an adsorbate by finite differences in the DFT code, 2 runs (71 atoms): 147 to 187 s each on 16 vCPUs (AMD EPYC)."]}